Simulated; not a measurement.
{"formula": "SrCu2O2", "space_group": "I4_1/amd", "property": "relaxed structure and ground state", "method": {"name": "vdW-DF3-opt2", "program": "VASP 6.6.1", "in_general": "The crystal is relaxed with density functional theory in VASP, a plane-wave PAW code, using vdW-DF3-opt2, a nonlocal van der Waals functional, with spin. DFT starts from a learned potential's guess (PET-MAD or PET-OMat) where that lies near the starting structure, and from the starting structure too where the guess goes far. A few collinear magnetic orders are tried wherever a moment survives, and the relaxation keeps the starting symmetry unless such an order lowers it. All this is at 0 K, for perfectly ordered crystals, without zero-point energy, spin–orbit coupling or a Hubbard U. VASP gives the energies, forces and stresses, and our own optimiser moves the atoms and the cell, with the stress corrected for the finite cutoff."}, "structure": {"origin_choice": 2, "cell": {"a": 5.45, "c": 9.834}, "sites": [["Sr", "4a", 0, 0.75, 0.125], ["Cu", "8d", 0, 0, 0.5], ["O", "8e", 0, 0.25, 0.1236]], "relaxed_in": "vdW-DF3-opt2", "starting_structure": "a calculated one from the Materials Project", "before_relaxation": {"space_group": "I4_1/amd", "origin_choice": 2, "cell": {"a": 5.451, "c": 9.829}, "sites": [["Sr", "4a", 0, 0.75, 0.125], ["Cu", "8d", 0, 0, 0.5], ["O", "8e", 0, 0.25, 0.1248]]}}, "values": {"volume_Å3_per_atom": 14.6, "density_g_per_cm3": 5.61, "formation_energy_eV_per_atom": -1.533, "band_gap_eV": 1.9, "least_direct_gap_eV": 1.9, "magnetic_order": "none"}, "notes_on_the_results": {"notes": ["Relaxed SrCu₂O₂: space group I4_1/amd, 10 atoms in the primitive cell, 14.60 Å³ per atom, 5.61 g/cm³", "Neighbours: Sr has 6 O (2 at 2.44 and 4 at 2.72 Å) [SrO₆ octahedron, uneven bonds]. Cu has 2 O at 1.84 Å (180° apart) and 2 Cu at 2.72 Å. O has 2 Cu at 1.84 Å (95° apart) and 3 Sr (1 at 2.44 and 2 at 2.72 Å). The shortest Sr–Cu distance is 3.29 Å and Sr–Sr 3.67 Å.", "Formation energy: −1.533 eV per atom, from fcc Sr (space group Fm-3m), fcc Cu (space group Fm-3m) and O₂ molecules.", "Magnetism: no moments survive from a start with parallel spins.", "Band gap (vdW-DF3-opt2): 1.90 eV, direct, at Γ."]}, "run_times": {"this_calculation": ["VASP, vdW-DF3-opt2 single point, 2 runs (10 atoms): 57 s (32 k-points, spin-polarised, light settings) and 60 s (147 k-points) on 16 vCPUs (AMD EPYC).", "The learned potential PET-OMat, finite-difference Hessian to precondition DFT's relaxation (10 atoms): 7 s on 4 vCPUs (Intel Xeon).", "VASP, vdW-DF3-opt2 relaxation (10 atoms, 32 k-points, 3 steps): 74 s on 16 vCPUs (Intel Xeon).", "VASP, vdW-DF3-opt2 single point with band energies (10 atoms, 75 k-points, bands at 64 k-points): 66 s on 16 vCPUs (Intel Xeon).", "Together these used 69 vCPU-minutes."]}}